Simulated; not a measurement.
{"formula": "Sr2CuF8", "space_group": "P-1", "property": "electric field gradients and quadrupole couplings", "method": {"name": "r²SCAN", "program": "dft", "known_error": "In our tests on 74 crystals, none a known magnet or with a U, 83 quadrupole couplings lay typically 10% from the measured ones, but small ones can be far off, and in four salts with nearly degenerate d orbitals Fe's Mössbauer splittings were mostly 1.6 to 3 times too large."}, "notes": ["The gradients are for atoms at rest. Vzz is the tensor's principal value of largest size. A coupling is the size of eQVzz/h, for the isotope's tabulated quadrupole moment Q (Stone, IAEA, INDC(NDS)-0833, 2021). A site's number counts its element's sites in the structure's order.", "The gradients are those of the magnetic state, whose order, uneven filling of the orbitals or slight distortion can give a site a gradient or an asymmetry that the structure's symmetry forbids. Where it makes a site's atoms differ, the largest is given. An NQR line leaves out the hyperfine field of that order, which would split it.", "The remaining notes are on the crystal's structure and ground state.", "Where the moments lie on non-metals, the gap in r²SCAN can be far narrower than a hybrid functional's.", "r²SCAN can choose the wrong magnetic order, or give one to a crystal that really has none."], "caution": "The crystal's structure or ground state is in some doubt; see the notes after the results.", "values": {"sites": {"Sr": {"Vzz_1e21_V_per_m2": -6.33, "asymmetry": 0.61, "isotope": "87Sr", "quadrupole_coupling_size_MHz": 46.7, "highest_NQR_line_MHz": 7.54}, "Cu": {"Vzz_1e21_V_per_m2": -26.1, "asymmetry": 0.05, "Vzz_axis": "at 89° to its shortest bond (to F)", "isotope": "63Cu", "quadrupole_coupling_size_MHz": 139, "highest_NQR_line_MHz": 69.3}, "F1": {"Vzz_1e21_V_per_m2": 19.8, "asymmetry": 0.19}, "F2": {"Vzz_1e21_V_per_m2": -2.6, "asymmetry": 0.48}, "F3": {"Vzz_1e21_V_per_m2": 24.6, "asymmetry": 0.14}, "F4": {"Vzz_1e21_V_per_m2": 21.2, "asymmetry": 0.15}}}, "structure": {"cell": {"a": 4.546, "b": 4.897, "c": 7.328, "alpha": 71.6, "beta": 76.77, "gamma": 82.43}, "sites": [["Sr", "2i", 0.3426, 0.4345, 0.3074], ["Cu", "1a", 0, 0, 0], ["F", "2i", 0.2304, 0.694, 0.962], ["F", "2i", 0.1874, 0.3838, 0.6692], ["F", "2i", 0.3093, 0.9198, 0.5055], ["F", "2i", 0.7576, -0.0401, 0.8575]], "relaxed_in": "r²SCAN", "starting_structure": "a calculated one from the Alexandria database"}, "ground_state": {"method": "r²SCAN", "program": "dft", "energy_above_hull_meV_per_atom": 87, "magnetic_order": "ferromagnetic", "kind_of_order_is_decided_in_this_method": false}, "notes_on_the_results": {"notes": ["By Löwdin's projections, Cu's d orbitals hold 8.95 electrons, and dxy + dx²−y² − (dxz + dyz)/2 − dz² is −0.92, with z along the axis of Vzz. These counts move charge from anions to cations, so they compare only between sites with like neighbours, and to about 0.03 electron. A positive imbalance makes Vzz more positive, but uneven p orbitals, which aren't counted, often outweigh it.", "The remaining notes are on the crystal's structure and ground state.", "The crystal's relaxation moved far from the starting structure.", "Started from a learned potential's guess instead, DFT relaxes the crystal into another form, with space group P-1 and 12.85 Å³ per atom, which is 63 meV per atom lower, and which the energy above the hull doesn't count.", "The magnetic order is undecided, since the lowest states are too close to rank with confidence.", "The gap depends on the order: in r²SCAN and on the same k-points, another state, with opposed spins and no net moment, has a gap that is 0.06 eV wider."]}, "run_times": {"this_property": ["r²SCAN single point with electric field gradients (11 atoms, 320 k-points, spin-polarised): 31 s on 16 vCPUs (AMD EPYC).", "r²SCAN single point (11 atoms, 320 k-points, spin-polarised): 46 s on 16 vCPUs (AMD EPYC).", "Together these used 21 vCPU-minutes."]}}